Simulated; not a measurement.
{"step": "cyclo[CH2CH2CH2CH2CH2CH]* → cyclo[CH2CH2CH2CH2CHCH]* + H*", "face": "CsCl-type RuSi(110)", "about": "Part of a network of reactions for the thermal atomic layer deposition of RuSi on itself. The slab was cut from the crystal at rev-vdW-DF2's lattice (a = 2.931 Å), and is 6.3 Å thick, with its lowest 50% of atoms held and Ru and Si outermost. In rev-vdW-DF2 it had the lowest surface energy of 8 endings of 5 low-index faces that aren't polar, each in its smallest cell, at chemical potentials midway between those of the film's equilibria with its two neighbouring solids. In rev-vdW-DF2's tests of this slab with Cl, CO and an adatom, a finer k-mesh than the energies' moved an energy of adsorption by up to 0.03 eV (1.5%), a wider cell (where the site was the same) by 0.02 eV (1.1%), and more held layers by 0.04 eV (2.2%), where the percentages are of those energies' mean size. The film is taken to be this form of the crystal, though it may grow in another, or be amorphous.", "method": "Plane-wave PAW DFT in our DFT code. rev-vdW-DF2 made the structures and vibrations, from starts that learned potentials proposed, and r²SCAN+rVV10, optB88-vdW and RPBE are single points on those structures. optB88-vdW is close kin to rev-vdW-DF2, so their agreement shows little, and RPBE has no dispersion, so it binds large fragments too weakly. A star marks what is adsorbed. Each fragment is alone in its cell on a clean face, where a film that grows is crowded and rough. Energies are electronic, with no zero-point energy unless they say so. The slab is Ru32Si32, with its lowest 32 atoms held, in a cell of 0.97 nm² by 25 Å, with a dipole correction. Its k-mesh is 2×2 shifted for structures and 3×3 for energies, which are extrapolated from a Gaussian smearing of 0.2 eV. Each energy had a search for lower electronic states. rev-vdW-DF2's also tested for a magnet, and the other methods have spin only where it found one. Wavenumbers are with the slab held still, so by the reduced mass the stretch of a bond to one of its atoms is too low, by up to about half where that atom is much the lighter. Reactants and products are each at their lowest found, and apart, from runs that aren't among those timed here. Atoms count as bonded within 1.22 times the sum of their covalent radii plus 0.1 Å, and hollows of different stacking aren't told apart.", "search": "The learned potential PET-MAD began 18 scans and 40 guesses with the bonds half made, and refined the lowest, which it also tried at 24 other places. Another learned potential climbed from 32 copies of the lowest tops. DFT tried 4 of the lowest paths, and a lower one may exist. Moves between sites and conformers are taken to be faster than the step. One calculator jumped between all these structures, which is the likely cause of any warning on its trajectory's energy.", "known_errors": ["Against 15 barriers of small molecules on Ru, Rh, Ir and NiAl, derived from measurements (three are those of functionals that match molecular beams, one of them RPBE), the mean absolute error was 0.41 eV (46% of the mean size) in rev-vdW-DF2, 0.50 (55%) in r²SCAN+rVV10, 0.35 (39%) in optB88-vdW and 0.16 (18%) in RPBE. On average rev-vdW-DF2 put the 7 from the gas 0.56 eV (77%) too low, the 5 splittings on the surface 0.29 eV (31%) too low and the 3 recombinations 0.28 eV (22%) too high. In rev-vdW-DF2, 29 differences between them of over 0.2 eV (0.87 on average) were 58% off, and 86% had the right sign. So rev-vdW-DF2 missed our pass mark (0.2 eV and 25%, with differences under 50% off and 85% right in sign). RPBE met it. Trends between faces are barely tested. No measured case had a halogen, a precursor or a large ligand, or was on Mo or a silicide.", "A random 162 steps were searched again on PET-MAD alone, about three times as hard and from another seed. In rev-vdW-DF2 its top was over 0.1 eV lower (about 14% of a typical barrier) in 24, and that much higher in 11. Only 10 of the lower ones were converged saddles that lead to the products, and those were at most 0.5 eV lower.", "As a test of the program alone, VASP made r²SCAN+rVV10 single points on the same structures for 1099 steps of smaller fragments without spin. Its barriers differed from our DFT code's by a mean 0.004 eV (0.6% of their mean size), and by at most 0.03."], "outcome": "The top is a saddle that was converged on DFT's forces, with a negative curvature along its mode. DFT relaxations from its two sides gave the structures before and after it. Those could stop at 0.05 eV/Å, so either may be a shelf and no true minimum.", "top_above_the_reactants_eV": {"rev-vdW-DF2": 0.87, "r²SCAN+rVV10": 0.89, "optB88-vdW": 1.06, "RPBE": 0.94, "range": "0.19 eV, 20% of their mean size (0.19 eV without RPBE)"}, "reaction_energy_eV": {"rev-vdW-DF2": 0.07, "r²SCAN+rVV10": 0.06, "optB88-vdW": 0.22, "RPBE": 0.15, "range": "0.16 eV, 128% of their mean size (0.16 eV without RPBE)", "signs": "agree"}, "rates": {"about": "By transition-state theory, at kT/h over the highest in free energy of the top and the two sides, with no tunnelling, diffusion or count of equivalent paths. Where two fragments meet, a constant is per site, and is to be multiplied by both coverages. The adsorbate's atoms vibrate harmonically on a rigid slab, with imaginary modes and those under 50 cm⁻¹ raised to that, which understates the entropy of what is loosely bound.", "°C": [200, 300, 400], "forward": {"rev-vdW-DF2_zero_point_change_to_the_top_eV": -0.12, "rev-vdW-DF2_prefactor_over_the_top_at_300_°C_per_s": "2.6e+13", "log10_rate_constant_per_s": {"rev-vdW-DF2": [5.3, 6.8, 7.8], "r²SCAN+rVV10": [5.1, 6.6, 7.7], "optB88-vdW": [3.2, 5.1, 6.4], "RPBE": [4.5, 6.2, 7.3], "range": [2.1, 1.7, 1.4], "range_without_RPBE": [2.1, 1.7, 1.4]}}, "backward": {"rev-vdW-DF2_zero_point_change_to_the_top_eV": -0.01, "rev-vdW-DF2_prefactor_over_the_top_at_300_°C_per_s": "3.6e+12", "log10_rate_constant_per_s": {"rev-vdW-DF2": [4.0, 5.5, 6.6], "r²SCAN+rVV10": [3.8, 5.4, 6.4], "optB88-vdW": [3.7, 5.2, 6.3], "RPBE": [4.2, 5.7, 6.7], "range": [0.5, 0.5, 0.4], "range_without_RPBE": [0.3, 0.3, 0.3]}}}, "in_rev-vdW-DF2": {"apart": {"cyclo[CH2CH2CH2CH2CH2CH]*": "C to 1 Si", "cyclo[CH2CH2CH2CH2CHCH]*": "C to 1 Ru (×2)", "H*": "H to 1 Ru"}, "along_the_path": {"before": {"eV_against_the_top_on_the_structures_mesh": -0.1, "parting_C15–H16_Å": 1.22, "bonded": "C to 1 Ru (×2); H to 1 Ru"}, "top": {"eV_against_the_top_on_the_structures_mesh": 0.0, "parting_C15–H16_Å": 1.57, "bonded": "C to 1 Ru (×2); H to 1 Ru"}, "after": {"eV_against_the_top_on_the_structures_mesh": -0.18, "parting_C15–H16_Å": 2.19, "bonded": "C to 1 Ru (×2); H to 2 Ru and 1 Si"}}, "at_the_top": {"bonds_to_the_slab_Å": {"C1–Ru(s)": [2.3], "C15–Ru(s)": [2.38], "H16–Ru(s)": [1.7]}, "own_bonds_Å": {"C1–C3": 1.52, "C3–C6": 1.53, "C6–C9": 1.53, "C9–C12": 1.53, "C1–C15": 1.43, "C12–C15": 1.52}, "bader_charge_e": -0.11, "bader_charges_e": {"C1": -0.12, "C3": 0.04, "C6": 0.05, "C9": 0.04, "C12": 0.04, "C15": -0.09}, "work_function_eV": {"clean": 5.14, "with_it": 4.02}, "d_band_centre_of_the_bonded_atoms_when_clean_eV": -1.33, "largest_move_of_a_slab_atom_Å": 0.34, "wavenumbers_cm-1": "639i 55 66 95 122 162 205 316 330 374 439 448 531 644 779 799 851 869 873 923 967 1020 1045 1055 1103 1121 1146 1201 1229 1253 1289 1305 1319 1335 1349 1365 1395 1424 1432 1437 1635 2661 2902 2906 2921 2937 2970 2971 2975 2999 3025", "structure_Å": "C1 0.00 0.00 2.30; H2 1.03 -0.36 2.36; C3 -1.04 -0.97 2.82; H4 -1.78 -1.26 2.03; H5 -0.55 -1.92 3.10; C6 -1.86 -0.39 3.98; H7 -2.66 -1.10 4.26; H8 -1.21 -0.27 4.87; C9 -2.44 0.96 3.58; H10 -3.08 0.83 2.69; H11 -3.09 1.36 4.37; C12 -1.33 1.97 3.29; H13 -0.89 2.32 4.24; H14 -1.75 2.87 2.80; C15 -0.16 1.40 2.49; H16 -0.32 2.24 1.18; H17 0.77 1.96 2.64; Ru(s) -0.24 0.86 0.18"}}, "run_times": ["a search for a fragment's poses with the learned potential PET-MAD (81 atoms): 407 s on 16 vCPUs (AMD EPYC).", "a search for a step's saddles with the learned potential PET-MAD (81 atoms): 834 s on 16 vCPUs (Intel Xeon).", "rev-vdW-DF2 search for a saddle and its ends in our DFT code, with the learned potential PET-MAD choosing the steps, 2 runs (81 atoms): 418 to 592 s each on 16 vCPUs (AMD EPYC, Intel Xeon).", "rev-vdW-DF2 relaxation of a slab in our DFT code (64 atoms): 22 s on 16 vCPUs (AMD EPYC).", "rev-vdW-DF2 single point on a slab in our DFT code, with a search for lower electronic states, 3 runs (64 to 81 atoms): 13 to 170 s each on 16 vCPUs (AMD EPYC).", "r²SCAN+rVV10 single point on a slab in our DFT code, with a search for lower electronic states, 2 runs (64 to 81 atoms): 79 to 210 s each on 16 vCPUs (AMD EPYC, Intel Xeon).", "optB88-vdW single point on a slab in our DFT code, with a search for lower electronic states, 2 runs (64 to 81 atoms): 22 to 88 s each on 16 vCPUs (AMD EPYC, Intel Xeon).", "RPBE single point on a slab in our DFT code, with a search for lower electronic states, 2 runs (64 to 81 atoms): 19 to 47 s each on 16 vCPUs (AMD EPYC).", "searches for saddles and their ends with a learned potential, and not DFT (81 atoms): 27 s on one shared H100.", "rev-vdW-DF2 force constants of an adsorbate by finite differences in our DFT code, 3 runs (81 atoms): 326 to 895 s each on 16 vCPUs (AMD EPYC, Intel Xeon)."]}